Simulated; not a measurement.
{"formula": "CuCd(SeO3)2", "space_group": "P2_1/c", "property": "relaxed structure and ground state", "method": {"name": "PBE", "program": "VASP 6.6.1", "in_general": "The crystal is relaxed with density functional theory in VASP, a plane-wave PAW code, using PBE, a GGA functional, with spin. DFT starts from a learned potential's guess (PET-MAD or PET-OMat) where that lies near the starting structure, and from the starting structure too where the guess goes far. A few collinear magnetic orders are tried wherever a moment survives, and the relaxation keeps the starting symmetry unless such an order lowers it. All this is at 0 K, for perfectly ordered crystals, without zero-point energy, spin–orbit coupling, a Hubbard U or long-range dispersion forces. VASP gives the energies, forces and stresses, and our own optimiser moves the atoms and the cell, with the stress corrected for the finite cutoff."}, "structure": {"cell": {"a": 7.37, "b": 11.878, "c": 7.429, "beta": 95.89}, "sites": [["Cu", "4e", 0.1904, 0.1011, 0.4861], ["Cd", "4e", 0.2472, 0.0282, 0.0124], ["Se", "4e", 0.0536, 0.7141, 0.7212], ["Se", "4e", 0.4349, 0.5974, 0.1913], ["O", "4e", 0.0365, 0.6398, 0.9186], ["O", "4e", 0.0303, 0.6086, 0.5568], ["O", "4e", 0.1591, 0.223, 0.309], ["O", "4e", 0.2806, 0.0139, 0.7011], ["O", "4e", 0.3588, 0.0263, 0.3306], ["O", "4e", 0.4678, 0.6194, 0.4207]], "relaxed_in": "PBE", "starting_structure": "a measured one from the Crystallography Open Database", "before_relaxation": {"space_group": "P2_1/c", "cell": {"a": 7.515, "b": 10.394, "c": 7.257, "beta": 94.4}, "sites": [["Cu", "4e", 0.1835, 0.0819, 0.4769], ["Cd", "4e", 0.2396, 0.0497, 0.0134], ["Se", "4e", 0.0676, 0.7201, 0.7462], ["Se", "4e", 0.4468, 0.6071, 0.1975], ["O", "4e", 0.0433, 0.6198, 0.9278], ["O", "4e", 0.0477, 0.6139, 0.5687], ["O", "4e", 0.139, 0.2109, 0.2787], ["O", "4e", 0.2882, 0.011, 0.7123], ["O", "4e", 0.3685, 0.0144, 0.3305], ["O", "4e", 0.4866, 0.6382, 0.424]]}}, "values": {"volume_Å3_per_atom": 16.17, "density_g_per_cm3": 4.41, "formation_energy_eV_per_atom": -0.83, "band_gap_eV": 1.02, "least_direct_gap_eV": 1.02, "magnetic_order": "antiferromagnetic", "net_spin_moment_μB_per_formula_unit": 0.0, "largest_atomic_spin_moment_μB": 0.59}, "measured": ["Measured at an unlisted temperature: a = 7.515 Å, b = 10.394 Å, c = 7.257 Å and β = 94.40° (Cao et al., Dalton Transactions, 2015; COD 7035127). The relaxed volume is 14.5% larger. In the measured cell, the relaxed fractional coordinates put every atom within 0.29 Å of its measured place."], "notes_on_the_results": {"notes": ["Relaxed CuCd(SeO₃)₂: space group P2_1/c, 40 atoms in the primitive cell, 16.17 Å³ per atom, 4.41 g/cm³", "Neighbours: Cu has 4 O at 1.94 to 1.99 Å [CuO₄, with angles of 89 to 161°]. Cd has 6 O at 2.27 to 2.53 Å. Se1 and Se2 have 3 O at 1.72 to 1.76 Å [SeO₃ trigonal pyramid]. O1 and O3 have 1 Se at 1.73 Å and 1 Cu at 1.94 to 1.95 Å (Se–O–Cu 117 to 125°). O2 and O6 have 1 Se at 1.72 to 1.75 Å and 2 Cd at 2.27 to 2.53 Å. O4 and O5 have 1 Se at 1.75 to 1.76 Å, 1 Cu at 1.96 to 1.99 Å (Se–O–Cu 116 to 122°) and 1 Cd at 2.36 to 2.42 Å. The shortest Cu–Cd distance is 3.69 Å, Cd–Cd 3.69 Å and Cu–Cu 3.72 Å.", "Formation energy: −0.830 eV per atom, from fcc Cu (space group Fm-3m), hcp Cd (space group P6_3/mmc), trigonal Se (space group P3_121) and O₂ molecules.", "Magnetism: antiferromagnetic, with no net moment. Spins are opposed in all of the Cu–Cu pairs at 3.72 Å and in 1/3 at 5.13 Å. The spins form alternating (100) layers, 2.8 to 4.5 Å apart. The moments within atomic spheres, whose radii are about 0.4 of each atom's shortest bond and so grow with it, are Cu ±0.59, O1 ±0.09, O3 ±0.09, O4 ±0.05, O5 ±0.07 μB.", "This is the lowest state found from 17 collinear starts. On the structure relaxed from parallel spins, rougher runs with fewer k-points give the states these energies in meV per Cu, by the share of Cu–Cu pairs that are opposed: this order (all at 3.72 Å, 1/3 at 5.13 Å and all at 7.31 Å), −2.7; none at 3.72 Å, 2/3 at 5.13 Å and half at 7.31 Å, −2.3; all at 3.72 Å, 2/3 at 5.13 Å and half at 7.31 Å, −1.2; none at 3.72 Å, 1/3 at 5.13 Å and none at 7.31 Å, −1.0; parallel, 0. With the full k-points, and relaxed only where that promised a gain, this state lies 2.7 meV per Cu below parallel spins. Relaxing this order promised next to no gain, so its structure is the one to which the parallel start relaxed. The list leaves out further states, from +0.3 up.", "Band gap (PBE): 1.02 eV, direct, at the zone-boundary point k = (0.5, 0.5, 0). Here k is in the reciprocal axes of the conventional cell."]}, "run_times": {"this_calculation": ["The learned potential PET-MAD, first guess at the structure, which DFT may not use (40 atoms): 17 s on 4 vCPUs (AMD EPYC).", "VASP, PBE single point, 24 runs: from 1.9 min (40 atoms, 16 k-points, light settings) to 32 min (80 atoms, 8 k-points, spin-polarised, light settings) on 32 vCPUs, summing to 4.6 h.", "The learned potential PET-OMat, finite-difference Hessian to precondition DFT's relaxation, 4 runs (40 atoms): 11 to 16 s each on 4 vCPUs (Intel Xeon), summing to 51 s.", "VASP, PBE relaxation, 4 runs (40 atoms, spin-polarised): from 15 min (16 k-points, 3 steps) to 2.7 h (24 k-points, 15 steps) on 32 vCPUs (Intel Xeon), summing to 5.2 h.", "VASP, PBE single point with band energies (40 atoms, 36 k-points, bands at 97 k-points, spin-polarised): 28 min on 32 vCPUs (Intel Xeon).", "Together these used 329 vCPU-hours."]}}